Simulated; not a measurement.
{"material": "amorphous As₃₇Se₃₄Te₂₉", "nominal_atomic_percent": {"As": 37.0, "Se": 34.0, "Te": 29.0}, "how_its_cells_were_made": "A learned potential (a NEP) cooled 6 melts of about 100 atoms (starting temperature 1200 K) at 0.7 K/ps, under 0.3 GPa, and another, PET-MAD, annealed them. VASP, in r²SCAN+rVV10 without spin, then relaxed each glass's atoms and volume at 0 K. The melts were cooled under a load, which was chosen to bring six trial glasses near their measured densities. So fast a quench leaves more disorder than a real glass has, and the composition may really crystallise or unmix.", "cell": "Number 2 of 6. One cell's values scatter about the glass's.", "atoms_in_the_cell": {"As": 38, "Se": 35, "Te": 30}, "structure": {"method": "A learned potential's quench, last relaxed in r²SCAN+rVV10 by our DFT code.", "cubic_cell_side_angstrom": 14.615, "positions_angstrom": {"As": [[4.51, 6.66, 9.95], [14.55, 2.26, 2.09], [10.48, 8.5, 12.49], [0.38, 7.07, 5.53], [11.1, 8.93, 1.04], [5.33, 10.4, 4.61], [4.81, 0.8, 10.05], [3.81, 2.94, 9.2], [10.49, 2.36, 11.7], [2.92, 0.85, 4.06], [12.4, 10.03, 4.2], [13.28, 4.46, 7.01], [1.16, 7.92, 9.5], [9.19, 5.38, 6.18], [8.42, 0.94, 8.57], [3.11, 13.67, 7.19], [8.13, 2.88, 13.92], [5.86, 12.82, 5.0], [6.44, 4.65, 1.84], [11.65, 13.55, 9.06], [13.58, 2.33, 5.65], [5.25, 12.67, 1.56], [6.67, 12.82, 8.33], [7.3, 13.06, 2.97], [13.42, 0.82, 10.94], [1.15, 1.38, 11.64], [11.39, 6.65, 4.45], [1.77, 2.82, 0.36], [1.79, 10.58, 5.86], [9.48, 6.92, 2.9], [11.5, 2.88, 4.27], [5.37, 8.08, 2.52], [10.68, 1.21, 1.07], [5.73, 7.91, 11.76], [8.84, 8.5, 9.48], [4.2, 13.02, 12.57], [1.74, 8.75, 2.4], [9.24, 5.15, 13.92]], "Se": [[11.05, 10.92, 2.4], [11.21, 4.54, 12.68], [13.09, 3.84, 9.34], [2.91, 14.0, 9.64], [13.66, 7.54, 10.58], [6.43, 0.38, 7.22], [10.47, 6.66, 9.26], [3.8, 9.42, 1.28], [1.01, 12.45, 7.16], [1.48, 2.85, 9.76], [5.9, 3.71, 14.28], [2.61, 13.66, 14.29], [9.54, 3.0, 5.73], [7.97, 7.11, 11.25], [13.57, 0.31, 8.55], [8.11, 2.85, 11.51], [6.34, 6.83, 0.74], [9.17, 9.52, 14.23], [0.34, 3.62, 4.07], [2.26, 1.15, 6.43], [0.86, 0.18, 2.88], [10.85, 8.67, 5.62], [3.51, 13.1, 4.17], [7.01, 9.83, 2.97], [7.44, 4.96, 7.86], [4.73, 0.78, 12.51], [9.13, 14.2, 0.38], [8.09, 13.72, 10.08], [11.07, 0.66, 3.46], [0.2, 3.04, 13.17], [7.73, 6.3, 4.48], [10.13, 10.12, 10.73], [0.0, 9.18, 6.73], [2.41, 6.72, 11.16], [12.38, 7.77, 8.53]], "Te": [[13.37, 12.85, 11.47], [8.49, 11.78, 6.75], [4.14, 4.18, 3.05], [1.02, 11.57, 14.33], [2.54, 5.31, 0.41], [1.16, 5.22, 7.28], [9.97, 4.57, 1.79], [12.25, 11.26, 7.97], [6.35, 12.08, 13.81], [12.75, 0.05, 14.49], [1.62, 10.54, 10.16], [4.19, 9.9, 8.37], [12.35, 12.38, 5.42], [4.82, 0.63, 1.31], [5.71, 3.0, 5.03], [13.3, 7.5, 2.71], [10.04, 14.31, 6.83], [6.55, 9.35, 6.67], [2.46, 9.9, 12.73], [12.85, 5.59, 0.65], [7.1, 1.11, 2.88], [5.0, 4.32, 11.07], [2.75, 7.53, 4.54], [10.65, 3.0, 9.15], [12.8, 9.34, 13.59], [5.26, 5.35, 6.63], [10.98, 13.02, 13.18], [0.81, 11.02, 3.43], [5.77, 10.29, 10.6], [0.35, 6.97, 14.06]]}}, "density": {"method": "The volume that VASP's r²SCAN+rVV10 gave after the learned potential's quench.", "known_error": "It was about 4% under the measured density in 32 chalcogenide glasses and films.", "g_per_cm3": 5.02}, "thermal_conductivity": {"method": "Calculated by the harmonic theory of Allen and Feldman, in r²SCAN+rVV10 without spin, by our plane-wave PAW DFT code. That relaxed the cell's atoms again at its volume, to 0.003 eV/Å, and found its force constants by perturbation theory, at 300 eV and Γ. They were interpolated to 4×4×4 wavevectors, with the long-ranged forces of the Born charges. A mode's diffusivity sums its couplings to the others by the heat flux, and we gave that sum's delta function a Gaussian's standard deviation of 0.32 meV, which is four spacings of the lower half of the modes. The modes have Bose–Einstein statistics, and the structure is frozen at every temperature. Anharmonicity, the long free paths of sound waves, any electrons' heat and a film's interfaces are left out.", "known_error": "It usually reads low, and it failed its check on changes. For about 35 chalcogenide glasses and films at room temperature, it gave a median of about 0.75 of the measured value, and 0.6 to 1.15 for eight in ten. Most bulk selenides read about 0.7, as did Ge₂Sb₂Te₅, the best-measured film, while one laboratory's films and two Te-rich glasses mostly read high. It followed the changes among bulk Ge–Ga–Se glasses, but among like tellurides it did worse than assuming none. Other temperatures are unchecked, and many such glasses soften or crystallise below 600 K.", "at_300_k_w_per_m_k": 0.159, "along_x_y_and_z_at_300_k_w_per_m_k": [0.148, 0.135, 0.194], "by_temperature_w_per_m_k": {"100 K": 0.146, "150 K": 0.154, "200 K": 0.157, "250 K": 0.158, "300 K": 0.159, "400 K": 0.16, "500 K": 0.16, "600 K": 0.161}}, "dielectric_response": {"method": "Perturbation theory in r²SCAN+rVV10 by our DFT code, on one shifted k-point, with the ions' part from the harmonic modes at Γ. One soft mode can dominate that part in a cell.", "known_error": "These weren't checked against measurements, and defect levels in a quenched cell's gap can inflate them. In 99 chalcogenide cells the electronic constant was a median 6% above that of a method in VASP, and the static one 9%. In this cell, the program warned that the k-points may be too few for this response.", "electronic_dielectric_constant": 13.0, "static_dielectric_constant": 21.0, "mean_born_charges_e": {"As": 1.49, "Se": -1.28, "Te": -0.4}}, "run_times": ["r²SCAN+rVV10 relaxation, perturbation theory with a field and Allen–Feldman sums in our DFT code (103 atoms): 1,154 s on 16 vCPUs (AMD EPYC)."]}